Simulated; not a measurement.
{"film": "amorphous In–Zn oxide (In:Zn = 1:5)", "defect": "one added H", "method": "Plane-wave PAW DFT in VASP 6.6.1, with the potentials In_d, Ga_d_GW, Zn, O and H, at 450 eV, in a periodic amorphous cell of about 72 metal atoms, made self-consistent at the one k-point (¼, ¼, ¼). Each run begins with a rough one in PBEsol, which in a charged cell gives a BRMIX warning, as it starts from neutral atoms. Every run is a single point at a structure that r²SCAN relaxed in our DFT code, in a cell that a learned potential had quenched. A defect's structure is a minimum from a search about one site. It needn't be the lowest there, nor its charge the stable one. The cell has one defect for about 100 O, and a uniform background cancels any charge. Its O are matched to the perfect film's by the least movement, which also names any vacant site, and a distance from the defect is from the nearest of that site and its H. The O K edge is the absorption of X-rays by one O's 1s electron, in the dipole approximation, as the mean of three polarisations. The cell is made self-consistent, without spin, with a whole 1s electron or half of one taken from that O and from the cell, in the meta-GGA r²SCAN or LAK. With that density held, the empty levels are found at four special k-points. A line's energy is its level, plus the cost in total energy of the whole hole in the same functional, plus one constant for each method, which puts crystalline ZnO's highest peak at 537.6 eV, the median of seven published spectra, which span 1.1 eV. Lines are Gaussians, 1 eV wide at half height, and there are no vibrations or excitations of a second electron. Everything is for 528 to 548 eV. The edge is where the cross-section first reaches 0.25 Mb, the mean energy is weighted by it, and a peak is a maximum that stands out by 3% of the highest. An initial-state shift is the depth of r²SCAN's 1s level with no hole, less the mean in the perfect cell. For that, the levels of the half of the atoms that lie furthest from the defect are aligned with the perfect cell's. The O is the hydroxyl's, or at a vacancy the one within 4 Å whose level the vacancy changes most, up or down. It's compared with the O at the same site of the perfect film. A film's spectrum would be the mean over all its O. The initial-state shifts aren't corrected for the charged defect's periodic images or background. In, Ga and Zn count as bonded to O within 2.65, 2.35 and 2.5 Å, and to H within 2.45, 2.2 and 2.25, and H to O within 1.3.", "film's_making": "The film is modelled by 6 cubic, periodic and stoichiometric cells of 150 atoms, with no surface and no hydrogen of their own. A learned potential cooled each from a melt, at 30 K/ps from 1,900 to 700 K, at no pressure. Most compositions were cooled more slowly, but those like this one then tend to crystallise. 2 more of this film's cells were dropped for beginning to crystallise. r²SCAN relaxed the cells to zero pressure, though a cube keeps a shear stress of about 1 GPa, and aged them: it put a vacancy (neutral, and +2) or a proton at each O, or a hydride beside each metal atom, relaxed, undid that and relaxed again, and kept any form that was over 0.04 eV lower with no O–O or metal–metal bond. A wider search can still find lower ones. A sputtered or ALD film isn't made so, and its structure may differ.", "known_errors": "At three sites in r²SCAN with a whole hole, a 3×3×3 mesh in place of the four k-points changed the cross-section by 1% on average, and moved the edge and peaks by at most 0.1 eV, though a faint peak can come or go. No larger cell was tried, and no second code has repeated a spectrum.", "lab_check": "Six measured peaks of crystalline β-Ga₂O₃, In₂O₃ and Mg(OH)₂ were compared with our nearest ones. On the scale that we had fixed beforehand, from the highest peaks of ZnO and MgO, r²SCAN's with a whole hole were 1.0 eV off on average, or 30% of the peaks' spacing, which misses our bar of 15%. That matched different peaks of MgO, so after seeing the spectra we set the scale here on ZnO alone. On it the miss is 0.5 eV (15%) with a whole hole in either functional, which is no fresh test. Half a hole does as well on the oxides, but gives no separate first peak in the hydroxide. The heights weren't checked, and we found no measured spectrum of a film like these or of a defect.", "series": "O K edges: added H atoms in amorphous In–Zn oxide (In:Zn = 1:5)", "cell": {"name": "cell 3, site 128", "atoms_with_no_defect": "In12 Zn60 O78", "side_Å": 12.24, "film's_density_g/cm³": 5.92}, "charge": "+1", "hydrogen_is": "a hydroxyl", "atoms_within_4_Å_of_the_defect_or_described_below,_by_their_numbers_in_this_cell,_xyz_in_Å": "H 150: 0.00 0.00 0.00; O 100: -0.12 0.84 -0.53; O 76: -0.09 -1.63 0.43; Zn 25: 1.14 0.39 -2.04; Zn 63: -2.19 0.98 -0.22; Zn 38: -1.23 -1.78 -1.26; Zn 41: 1.97 -1.67 0.08; Zn 14: -0.93 -1.16 2.20; O 136: -2.17 0.21 1.53; In 11: 0.33 2.57 0.67; O 124: 0.11 -1.18 -2.58; O 80: 2.79 -0.27 -1.02; O 128: 2.14 1.58 1.34; O 99: 0.45 -0.25 3.40; O 140: -1.77 2.98 0.14; Zn 48: 2.24 0.14 2.68; O 118: 2.50 -1.71 1.95; O 88: -3.36 0.69 -1.71; In 9: 0.10 -3.82 0.39; O 110: 1.89 -3.40 -0.87", "about_this_form": ["The film doesn't go back once this defect is undone, so its changes include a lasting rearrangement."], "O": "atom 100", "is": "a hydroxyl's O", "neighbours_(and_how_many_O_each_metal_has)": "Zn at 2.01 Å (4 O), Zn at 2.10 Å (4 O), In at 2.15 Å (5 O); H at 0.997 Å", "from_the_defect_Å": 1.0, "in_the_perfect_film": "Zn at 1.94 Å (4 O), Zn at 2.02 Å (4 O), Zn at 2.10 Å (4 O), In at 2.11 Å (5 O)", "moved_from_there_Å": 0.7, "initial-state_shift_in_r²SCAN_eV": 0.99, "of_which_the_change_from_the_perfect_film_eV": 0.97, "absorption_in_the_perfect_film": {"cross-section_in_Mb_at_every_0.5_eV_from_528_eV": {"r²SCAN, whole hole": "0.00 0.00 0.00 0.00 0.01 0.03 0.10 0.25 0.46 0.66 0.69 0.61 0.62 0.72 0.77 0.70 0.65 0.74 0.90 0.91 0.84 0.91 0.94 0.85 0.70 0.57 0.48 0.42 0.36 0.30 0.29 0.28 0.27 0.25 0.26 0.27 0.29 0.30 0.31 0.32 0.36", "r²SCAN, half a hole": "0.00 0.00 0.00 0.01 0.03 0.08 0.19 0.35 0.56 0.70 0.65 0.60 0.66 0.74 0.73 0.67 0.68 0.83 0.96 0.95 1.02 1.15 1.19 1.11 0.95 0.81 0.67 0.55 0.45 0.40 0.37 0.35 0.32 0.31 0.32 0.33 0.34 0.34 0.34 0.37 0.44", "LAK, whole hole": "0.00 0.00 0.00 0.00 0.01 0.04 0.12 0.28 0.49 0.66 0.67 0.59 0.62 0.71 0.75 0.67 0.64 0.73 0.88 0.86 0.80 0.88 0.90 0.83 0.68 0.53 0.45 0.40 0.35 0.29 0.28 0.27 0.26 0.25 0.25 0.27 0.28 0.30 0.31 0.32 0.35"}, "peaks_in_eV_(and_Mb)": {"r²SCAN, whole hole": "532.8 (0.70), 534.9 (0.77), 537.2 (0.93), 538.9 (0.94)", "r²SCAN, half a hole": "532.6 (0.70), 534.7 (0.75), 538.9 (1.19)", "LAK, whole hole": "532.7 (0.69), 534.9 (0.75), 537.2 (0.89), 538.8 (0.91)"}, "edge_eV": {"r²SCAN, whole hole": 531.5, "r²SCAN, half a hole": 531.22, "LAK, whole hole": 531.42}, "mean_energy_eV": {"r²SCAN, whole hole": 538.33, "r²SCAN, half a hole": 538.52, "LAK, whole hole": 538.27}}, "absorption_with_the_defect": {"cross-section_in_Mb_at_every_0.5_eV_from_528_eV": {"r²SCAN, whole hole": "0.00 0.00 0.00 0.00 0.00 0.00 0.00 0.00 0.01 0.04 0.13 0.26 0.39 0.52 0.60 0.73 0.92 1.03 0.98 0.97 1.03 1.08 1.02 1.08 1.21 1.19 1.00 0.71 0.51 0.41 0.37 0.36 0.38 0.41 0.43 0.39 0.36 0.37 0.38 0.35 0.30", "r²SCAN, half a hole": "0.00 0.00 0.00 0.00 0.00 0.00 0.00 0.01 0.04 0.09 0.19 0.28 0.38 0.42 0.47 0.62 0.83 0.86 0.79 0.81 0.93 0.98 0.90 0.92 1.06 1.32 1.59 1.43 1.00 0.70 0.58 0.54 0.56 0.58 0.53 0.48 0.48 0.50 0.47 0.40 0.37", "LAK, whole hole": "0.00 0.00 0.00 0.00 0.00 0.00 0.00 0.00 0.01 0.04 0.11 0.24 0.37 0.51 0.62 0.74 0.90 1.02 1.00 0.98 1.00 1.05 1.00 1.03 1.14 1.13 1.00 0.73 0.51 0.41 0.37 0.35 0.37 0.40 0.43 0.40 0.36 0.37 0.37 0.35 0.31"}, "peaks_in_eV_(and_Mb)": {"r²SCAN, whole hole": "536.5 (1.03), 538.4 (1.08), 540.2 (1.22), 544.9 (0.43)", "r²SCAN, half a hole": "536.3 (0.88), 538.4 (0.98), 541.1 (1.60)", "LAK, whole hole": "536.6 (1.03), 538.5 (1.05), 540.2 (1.15), 545.0 (0.43)"}, "edge_eV": {"r²SCAN, whole hole": 533.45, "r²SCAN, half a hole": 533.35, "LAK, whole hole": 533.52}, "mean_energy_eV": {"r²SCAN, whole hole": 539.68, "r²SCAN, half a hole": 540.3, "LAK, whole hole": 539.69}}, "change_from_the_perfect_film_eV": {"edge": {"r²SCAN, whole hole": 1.96, "r²SCAN, half a hole": 2.13, "LAK, whole hole": 2.1}, "mean energy": {"r²SCAN, whole hole": 1.35, "r²SCAN, half a hole": 1.78, "LAK, whole hole": 1.42}}, "run_times": ["r²SCAN ground state, with core levels and field gradients, in VASP, 2 runs (150 to 151 atoms): 383 to 491 s each on 16 vCPUs (AMD EPYC, Intel Xeon).", "r²SCAN single point with a core hole, and its absorption at that density, in VASP, 2 runs (150 to 151 atoms): 1,748 to 1,901 s each on 16 vCPUs (AMD EPYC).", "r²SCAN single point with half a core hole, and its absorption at that density, in VASP, 2 runs (150 to 151 atoms): 1,196 to 1,488 s each on 16 vCPUs (AMD EPYC, Intel Xeon).", "LAK single point with a core hole, and its absorption at that density, in VASP, 2 runs (150 to 151 atoms): 900 to 1,154 s each on 16 vCPUs (AMD EPYC, Intel Xeon).", "LAK ground state, with core levels and field gradients, in VASP, 2 runs (150 to 151 atoms): 372 to 459 s each on 16 vCPUs (AMD EPYC)."]}